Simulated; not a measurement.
{"formula": "CsTlCaBr6", "space_group": "P312", "property": "refractive index and optical absorption", "method": {"name": "r²SCAN+rVV10 by independent particles, moved to HSE06's gap, without excitons, local fields, phonons or spin–orbit coupling", "program": "dft", "known_error": "In our tests on 54 crystals with direct gaps over 1.2 eV, it missed the refractive index measured below the gap by 3% on average, while Abbe numbers were about a quarter too high, and absorption near the edge was often only half the measured."}, "notes": ["If p, d or f levels of Tl form a band edge, spin–orbit coupling mixes them, which can brighten a weak or forbidden transition, though not one that parity forbids, and can shrink the spread between polarisations.", "The onsets share the error of HSE06's gap. In our tests on 150 semiconductors to which it gave 1 to 4 eV, HSE06 missed the measured gap by 0.3 eV on average, and was up to about 1 eV too narrow in ionic ones.", "The remaining notes are on the crystal's structure and ground state.", "The gap of a halide in r²SCAN+rVV10 is typically 25 to 35% too narrow, by our tests.", "With spin–orbit coupling a gap in r²SCAN+rVV10 is usually too narrow, so it needn't be nearer the real one than the gap without."], "caution": "Some of these results are doubtful; see the notes after them.", "values": {"refractive_index_at_long_wavelengths": 1.82, "electronic_permittivity": 3.32, "refractive_index_at_589_nm": 1.92, "refractive_index_at_589_nm_by_polarisation": {"across c": 1.93, "along c": 1.88}, "birefringence_at_long_wavelengths": 0.023, "birefringence_at_589_nm": 0.048, "abbe_number": 8.8, "onset_of_direct_absorption_at_1_per_μm_eV": 2.94, "onset_above_band_gap_eV": 0.11, "onset_of_direct_absorption_at_10_per_μm_eV": 3.12, "direct_absorption_at_589_nm_per_μm": 0, "efficiency_of_an_ideal_solar_cell_0.5_μm_thick_by_direct_absorption_percent": 5.6}, "structure": {"cell": {"a": 7.29, "c": 7.891}, "sites": [["Cs", "1a", 0, 0, 0], ["Tl", "1d", "1/3", "2/3", 0.5], ["Ca", "1f", "2/3", "1/3", 0.5], ["Br", "6l", 0.0119, 0.3774, 0.2929]], "relaxed_in": "r²SCAN+rVV10", "starting_structure": "a calculated one from the Alexandria database"}, "ground_state": {"method": "r²SCAN+rVV10", "program": "dft", "energy_above_hull_meV_per_atom": 49, "magnetic_order": "none"}, "notes_on_the_results": {"notes": ["Every transition is moved up by 0.66 eV, which makes the least direct gap 2.82 eV, as in HSE06. That is also its band gap.", "The transition across r²SCAN+rVV10's least direct gap, at Γ, is weak: its Kane energy 2|p|²/m is 0.30 eV, as a mean over polarisations (0.45 across c and 0.00 along c). That is summed over the 2 transitions within about 0.03 eV of the lowest. The first transition at that point whose mean Kane energy is 1 eV or more lies 0.20 eV higher.", "Some polarisation reaches 1 per μm at 2.87 eV, and at 3.06 eV all of them do, a spread of 0.19 eV. By axis, it is first reached at 2.87 eV across c and 3.06 eV along c.", "Up to 10 eV, the mean ε₂, smoothed by 0.1 eV, has peaks of 2.3 at 3.3 eV, 7.1 at 5.1 eV and 6.2 at 7.9 eV.", "Sunlight (AM1.5G) offers 2.9 mA/cm² above the band gap of 2.82 eV, of which a film 500 nm thick on a mirror, with no reflection at its front, absorbs 2.4. With only the radiative loss of a perfect absorber with that gap, a film's efficiency would be 5.6%.", "Spin–orbit coupling, which is left out, narrows the least direct gap by 0.12 eV, and may move the onsets by as much. The Abbe number would be lower, with the edge so near to blue light."]}, "run_times": {"this_property": ["HSE06 single point with band energies (9 atoms, 48 k-points, bands at 4 k-points): 44 s on 16 vCPUs (Intel Xeon).", "r²SCAN+rVV10 single point with independent-particle optics (9 atoms, 4×4×4 k-mesh, 103 bands, k·p interpolation between the k-points): 53 s on 4 vCPUs (Intel Xeon).", "r²SCAN+rVV10 single point with independent-particle optics (9 atoms, 4×4×4 k-mesh, 1 k-point for the optics, 26 empty bands): 44 s on 4 vCPUs (Intel Xeon).", "Together these used 18 vCPU-minutes."]}}